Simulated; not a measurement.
{"series": "Core levels after adsorption of fluorinating gases on Ir(111), with a quarter layer of O in fcc hollows (2×2)", "what_changes": "the gas", "about": "These values are gathered from the members' own records, and the series may have further members that aren't given here. A pair of members is compared in the methods that have both. The methods disagree on it if two put it in opposite orders, each by more than any stated margin, and it's otherwise too close to tell if one is within that margin. Signs are counted likewise. A percentage is null where the mean size is within the margin. Agreement between methods doesn't show that they're right.", "quantities": [{"quantity": "shift of the named atom's line from the free molecule's, in eV", "methods_and_checks": ["Plane-wave PAW DFT in VASP 6.6.1, as the difference of total energies with and without a core hole, corrected on a surface for the hole's periodic images. Each functional takes the same structure, which r²SCAN+rVV10 in our DFT code relaxed, mostly from a learned potential's proposal. Each element's binding energies are tied to one measured line, so the functionals' agreement on their size shows little, and it's their changes between members that test them. The runs have a frozen core, and on our test molecules r²SCAN's 2p shifts of Al, Si, P and S were on average 6 to 7% larger than all-electron PySCF's, by up to 0.6 eV, and some metals' were off by as large a share or more. A small shift whose initial- and final-state parts nearly cancel can be off by a larger one. A member with unlike atoms of an element gives the sort that its note names. Unless the quantity names an element, that atom can be of another element from one member to the next, as the one that binds comes first. Outside metals each face has its own zero, its vacuum level, so a change of binding energy between faces includes that of their potentials, and spectra wouldn't show it as it stands. Members can differ in their site and coverage, and their own records have the known errors."], "members": [{"member": "NF3", "note": "1s of N in NF3, bonded to 3 F, and to Ir of the surface; counted from free NF3's N bonded to 3 F; its sort is unchecked against measurements", "r²SCAN": -3.24, "RPBE": -3.48, "PBEsol": -3.3}, {"member": "SF4", "note": "2p3/2 of S in SF4, bonded to 4 F, and to Ir of the surface; counted from free SF4's S bonded to 4 F; its sort is unchecked against measurements", "r²SCAN": -3.29, "RPBE": -3.39, "PBEsol": -3.23}, {"member": "ClF3", "note": "1s of F in ClF3, bonded to Ir of the surface; counted from free ClF3's F bonded to Cl (the one at 692.36 eV in r²SCAN, 1.71 Å from its heavy neighbour); its own record has a doubt; its sort is unchecked against measurements", "r²SCAN": -4.06, "RPBE": -4.14, "PBEsol": -3.93}], "agreement": {"margin": 0.1, "all methods": {"on_each_member's_sign": {"agree": 3, "disagree": 0}, "on_each_pair's_order": {"agree": 2, "disagree": 0, "too_close_to_tell": 1}}, "RPBE against r²SCAN": {"on_each_member's_sign": {"agree": 3, "disagree": 0}, "on_each_pair's_order": {"agree": 2, "disagree": 0, "too_close_to_tell": 1}, "mean_difference": -0.14, "mean_absolute_difference_as_percent_of_the_mean_size": 4.0, "mean_absolute_difference_in_changes_between_members_as_percent_of_their_mean_size": 19.5}, "PBEsol against r²SCAN": {"on_each_member's_sign": {"agree": 3, "disagree": 0}, "on_each_pair's_order": {"agree": 2, "disagree": 0, "too_close_to_tell": 1}, "mean_difference": 0.0433, "mean_absolute_difference_as_percent_of_the_mean_size": 2.4, "mean_absolute_difference_in_changes_between_members_as_percent_of_their_mean_size": 23.2}}}, {"quantity": "F 1s binding energy from the Fermi level, in eV", "methods_and_checks": ["Plane-wave PAW DFT in VASP 6.6.1, as the difference of total energies with and without a core hole, corrected on a surface for the hole's periodic images. Each functional takes the same structure, which r²SCAN+rVV10 in our DFT code relaxed, mostly from a learned potential's proposal. Each element's binding energies are tied to one measured line, so the functionals' agreement on their size shows little, and it's their changes between members that test them. The runs have a frozen core, and on our test molecules r²SCAN's 2p shifts of Al, Si, P and S were on average 6 to 7% larger than all-electron PySCF's, by up to 0.6 eV, and some metals' were off by as large a share or more. A small shift whose initial- and final-state parts nearly cancel can be off by a larger one. A member with unlike atoms of an element gives the sort that its note names. Unless the quantity names an element, that atom can be of another element from one member to the next, as the one that binds comes first. Outside metals each face has its own zero, its vacuum level, so a change of binding energy between faces includes that of their potentials, and spectra wouldn't show it as it stands. Members can differ in their site and coverage, and their own records have the known errors."], "members": [{"member": "NF3", "note": "1s of F in NF3, bonded to N; its sort is unchecked against measurements", "r²SCAN": 685.88, "RPBE": 685.77, "PBEsol": 685.84}, {"member": "SF4", "note": "1s of F in SF4, bonded to S; the mean of 2 at 684.82 and 2 at 686.24 in r²SCAN; its sort is unchecked against measurements", "r²SCAN": 685.53, "RPBE": 685.4, "PBEsol": 685.46}, {"member": "ClF3", "note": "1s of F in ClF3, bonded to Ir of the surface; its own record has a doubt; its sort is unchecked against measurements", "r²SCAN": 682.58, "RPBE": 682.64, "PBEsol": 682.77}], "agreement": {"margin": 0.1, "all methods": {"on_each_member's_sign": {"agree": 3, "disagree": 0}, "on_each_pair's_order": {"agree": 3, "disagree": 0}}, "RPBE against r²SCAN": {"on_each_member's_sign": {"agree": 3, "disagree": 0}, "on_each_pair's_order": {"agree": 3, "disagree": 0}, "mean_difference": -0.06, "mean_absolute_difference_as_percent_of_the_mean_size": 0.0, "mean_absolute_difference_in_changes_between_members_as_percent_of_their_mean_size": 5.8}, "PBEsol against r²SCAN": {"on_each_member's_sign": {"agree": 3, "disagree": 0}, "on_each_pair's_order": {"agree": 3, "disagree": 0}, "mean_difference": 0.0267, "mean_absolute_difference_as_percent_of_the_mean_size": 0.0, "mean_absolute_difference_in_changes_between_members_as_percent_of_their_mean_size": 7.9}}}, {"quantity": "shift from the substrate's own line, of a surface atom that the species has changed, in eV", "methods_and_checks": ["Plane-wave PAW DFT in VASP 6.6.1, as the difference of total energies with and without a core hole, corrected on a surface for the hole's periodic images. Each functional takes the same structure, which r²SCAN+rVV10 in our DFT code relaxed, mostly from a learned potential's proposal. Each element's binding energies are tied to one measured line, so the functionals' agreement on their size shows little, and it's their changes between members that test them. The runs have a frozen core, and on our test molecules r²SCAN's 2p shifts of Al, Si, P and S were on average 6 to 7% larger than all-electron PySCF's, by up to 0.6 eV, and some metals' were off by as large a share or more. A small shift whose initial- and final-state parts nearly cancel can be off by a larger one. A member with unlike atoms of an element gives the sort that its note names. Unless the quantity names an element, that atom can be of another element from one member to the next, as the one that binds comes first. Outside metals each face has its own zero, its vacuum level, so a change of binding energy between faces includes that of their potentials, and spectra wouldn't show it as it stands. Members can differ in their site and coverage, and their own records have the known errors."], "members": [{"member": "NF3", "note": "4f7/2 of surface Ir bonded to 9 Ir, and to N of the species; its sort is unchecked against measurements", "r²SCAN": -0.26, "RPBE": -0.26, "PBEsol": -0.24}, {"member": "SF4", "note": "4f7/2 of surface Ir bonded to 9 Ir, and to S of the species; its sort is unchecked against measurements", "r²SCAN": -0.25, "RPBE": -0.27, "PBEsol": -0.27}, {"member": "ClF3", "note": "4f7/2 of surface Ir bonded to 9 Ir, and to F of the species; its own record has a doubt; its sort is unchecked against measurements", "r²SCAN": -0.21, "RPBE": -0.22, "PBEsol": -0.2}], "agreement": {"margin": 0.1, "all methods": {"on_each_member's_sign": {"agree": 3, "disagree": 0}, "on_each_pair's_order": {"agree": 0, "disagree": 0, "too_close_to_tell": 3}}, "RPBE against r²SCAN": {"on_each_member's_sign": {"agree": 3, "disagree": 0}, "on_each_pair's_order": {"agree": 0, "disagree": 0, "too_close_to_tell": 3}, "mean_difference": -0.01, "mean_absolute_difference_as_percent_of_the_mean_size": 4.2, "mean_absolute_difference_in_changes_between_members_as_percent_of_their_mean_size": null}, "PBEsol against r²SCAN": {"on_each_member's_sign": {"agree": 3, "disagree": 0}, "on_each_pair's_order": {"agree": 0, "disagree": 0, "too_close_to_tell": 3}, "mean_difference": 0.00333, "mean_absolute_difference_as_percent_of_the_mean_size": 6.9, "mean_absolute_difference_in_changes_between_members_as_percent_of_their_mean_size": null}}}]}